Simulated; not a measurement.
{"formula": "Cu2HgI4", "space_group": "I-42m", "property": "lattice thermal conductivity", "of": {"temperature_K": 600}, "method": {"name": "the phonons' Boltzmann equation with three-phonon, four-phonon and isotope scattering, and wave-like tunnelling between branches, on forces from r²SCAN+rVV10", "program": "The DFT code, phono3py 4.13 and FourPhonon 1.3, with our own scripts for the force constants", "known_error": "In our tests near 300 K, some in PBEsol, crystals that were too anharmonic for this method or had imaginary modes came out at 0.3 to 4 times the measured value."}, "notes": ["Wavevectors q are in the reciprocal axes of the conventional cell.", "The values leave out spin–orbit coupling.", "The remaining notes are on the crystal's structure and ground state.", "r²SCAN binds monovalent Cu in halides too weakly against divalent Cu and the metal, by 0.3 to 0.5 eV for each Cu atom in our tests against measurement. So it makes the real CuCl, CuBr and CuI unstable, and halides with less Cu too stable.", "r²SCAN+rVV10 puts Cu's and Ag's filled d levels too high, so such a compound's gap is typically 1 to 2 eV too narrow, and can close.", "With spin–orbit coupling a gap in r²SCAN+rVV10 is usually too narrow, so it needn't be nearer the real one than the gap without."], "caution": "Some of these results are doubtful; see the notes after them.", "structure": {"cell": {"a": 6.03, "c": 12.348}, "sites": [["Cu", "4d", 0, 0.5, 0.25], ["Hg", "2a", 0, 0, 0], ["I", "8i", 0.2273, 0.2273, 0.3692]], "relaxed_in": "r²SCAN+rVV10", "starting_structure": "a measured one from the Crystallography Open Database"}, "values": {"conductivity_W_per_m_K": null}, "ground_state": {"method": "r²SCAN+rVV10", "program": "dft", "energy_above_hull_meV_per_atom": 5, "magnetic_order": "none"}, "notes_on_the_results": {"notes": ["The conductivity isn't settled, since in displacements as large as thermal motion's at 600 K the cubic forces are 43.0% of the harmonic ones, and we trust force constants of the lattice at rest only up to 30%. The fitted force constants give no imaginary phonon.", "Its phonons' widths are on average 14.6% of their frequencies, where we trust this perturbation theory only up to 8%. Without four-phonon scattering, whose calculated rates are unsure once they are so high, the mean width would be 3.7%. The solution itself came to 0.41 W/(m K), as a mean over directions. That and the figures below may be far off, and count as no values. In our tests, crystals that were too anharmonic mostly came out at 0.4 to 0.9 times their measured conductivities, but CuI at 4 times. The force constants were fitted to the forces in 148 randomly displaced supercells, with Born charges found by perturbation theory with r²SCAN.", "By direction, the solution came to 0.48 W/(m K) in the plane of a and b, and 0.29 along c.", "The heat capacity is 1.29 MJ/(m³ K). In displacements as large as classical thermal motion's, the cubic forces are 43% of the harmonic ones. The strongest bonds set that figure, which says little of a loosely held atom. Over all the modes, most of which carry little heat, the phonons' widths are on average 14.6% of their frequencies, and would be 3.7% without four-phonon scattering. Four-phonon collisions make 38% of the scattering of those that carry the heat.", "Half of the heat is carried by phonons below 18 cm⁻¹, and nine tenths below 44, in a spectrum that reaches 145 and whose widest gap runs from 65 to 89. Half is carried by free paths of over 12 nm, in modes that hold 0.74% of the heat capacity. Half is carried by phonons that are faster than 1.1 km/s, and half by those that live longer than 9.3 ps. These medians follow whichever modes still carry the heat, so more scattering can raise them.", "By frequency, in steps of 10 cm⁻¹ from zero, the shares of the heat are 16, 41, 19, 11, 8 and 3%, with 3% above 60. By branch, counted from the lowest at each wavevector, the first 6 carry 29, 27, 22, 7, 7 and 2%, and the other 15 together 7%.", "These are the 8 modes with the largest shares of the heat on this mesh of 1,690 wavevectors, each with its number of equivalent wavevectors, its frequency, speed and lifetime, and their joint share: branch 3 at q = (1/13, 0, 0), ×4, 10 cm⁻¹, 2.4 km/s, 42 ps, 5.2%; branch 2 at q = (1/13, 0, 0), ×4, 7 cm⁻¹, 1.5 km/s, 78 ps, 4.1%; branch 3 at q = (1/13, 0, 1/5), ×8, 16 cm⁻¹, 2.2 km/s, 13 ps, 2.9%; branch 2 at q = (1/13, 0, 1/5), ×8, 11 cm⁻¹, 1.6 km/s, 23 ps, 2.7%; branch 1 at q = (1/13, 0, 0), ×4, 6 cm⁻¹, 1.3 km/s, 70 ps, 2.6%; branch 1 at q = (1/13, 0, 1/5), ×8, 7 cm⁻¹, 0.98 km/s, 53 ps, 2.4%; branch 3 at q = (1/13, 1/13, 1/5), ×8, 21 cm⁻¹, 2.4 km/s, 9.3 ps, 2.1%; branch 1 at q = (2/13, 1/13, 0), ×8, 11 cm⁻¹, 1.6 km/s, 25 ps, 2.0%. The modes nearest Γ also stand for the longer waves that the mesh misses, so their shares, and those of the lowest frequencies, depend on the mesh. The four-phonon rates are sampled at random, so the lifetime and share of a mode that is scattered mostly that way can be far off.", "It would be 65% higher without four-phonon scattering, the same with one isotope of each element, and 1% lower by relaxation times, which treat every collision as resisting the flow. Tunnelling between modes gives 23% of it, or 0.10 W/(m K), which is left out of the shares of the heat above. Our own correction for the longest sound waves, which phono3py's mesh samples poorly, gives 9% of the conductivity. In grains of 100 nm, whose walls scatter every phonon, it is 0.35 W/(m K), or 85% as much. That includes 0.10 W/(m K) of tunnelling, which was calculated again with the walls' scattering added to the modes' widths. Of the heat in those grains, tunnelling aside, half is carried below 21 cm⁻¹ and nine tenths below 46, and the lowest three branches carry 72%. With tunnelling, the conductivity within such a grain is 0.41 W/(m K) along a, 0.41 along b and 0.24 along c. Tunnelling isn't calculated again for the mean values without four-phonon scattering and with one isotope of each element, but is held at 0.10 W/(m K).", "By the fitted force constants, the lowest optical mode at Γ is 36 cm⁻¹, moving the atoms mostly perpendicular to c, with 44% of its kinetic energy on Hg, 36% on I and 20% on Cu; and the lowest mode of the waves that double the cell, at q = (1/2, 1/2, 0), is 21 cm⁻¹, with 51% of its kinetic energy on Hg, 39% on I and 10% on Cu. Under 40 cm⁻¹ the fit can be off by tens of cm⁻¹, and can hide a weak instability. A mode can be low because its atoms are heavy, so these shares needn't show which atom is held most loosely.", "At 600 K its phonons are strongly damped. Heat then also shifts their frequencies, which is left out, and can change the value by a third or more.", "A separate calculation of its harmonic spectrum, by frozen waves, found no imaginary mode at its own wavevectors."]}, "run_times": {"this_property": ["Drawing of randomly displaced supercells: 1 s on 4 vCPUs (AMD EPYC).", "r²SCAN+rVV10 single point, 114 runs: from 7 s (35 atoms, 6 k-points) to 25 s (35 atoms, 16 k-points) on 16 vCPUs (AMD EPYC), summing to 25 min.", "r²SCAN+rVV10 single point, 38 runs (21 atoms): from 19 s (9 k-points) to 28 s (12 k-points) on 4 vCPUs (AMD EPYC), summing to 15 min.", "r²SCAN DFPT permittivity and Born charges with their ground state (7 atoms, 5×5×5 k-mesh, 7×7×7 k-mesh for the density and further k-points of its own for the field's response): 41 s on 16 vCPUs (AMD EPYC).", "phono3py and FourPhonon, phonon Boltzmann transport with three-phonon scattering and randomly sampled four-phonon processes, after a fit of force constants to given forces (7 atoms, 1,690 three-phonon q-points): 4.6 min on 16 vCPUs (AMD EPYC).", "Together these used 9.2 vCPU-hours."]}}